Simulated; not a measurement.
{"material": "Tb on β-Ga₂O₃(001)", "family": "contacts to zinc oxide and gallium oxide", "design": {"semiconductor": "beta-Ga2O3", "face": "(001)", "contact": "Tb"}, "name": "Tb on β-Ga₂O₃(001)", "semiconductor": "beta-Ga2O3", "semiconductor_face": "(001)", "contact": "Tb", "contact_structure": "hcp", "contact_space_group": "P6_3/mmc", "spin": "none, so any magnetic order is left out", "terminating_element": null, "segregated_element": null, "method": "Periodic cells of alternating semiconductor and contact, each with two interfaces and its own orientation of the contact, which takes the strain. The learned potential PET-MAD chose each cell's endings and arrangement. Our DFT code then relaxed all but the semiconductor's middle in r²SCAN (PAW, 480 eV). A barrier joins r²SCAN's Fermi level to the bulk's HSE06 band edges through the electrostatic potential in that middle. It and the interface energy are means of the cell's two interfaces. The interface energy is against the bulk semiconductor and the strained contact, whose strain energy is the learned potential's, at the chemical potentials given, which are in the middle of any range that is left free, and against the pure element for any added atoms. That with no reservoir has each cell at the potentials that favour it least, of those that the two crystals allow. A relaxation has settled once its forces are under 0.12 eV/Å and the next step promises under 0.03 eV, or once they are under 0.35 eV/Å and two steps have gained under 0.03 eV.", "check_against_measurements": {"summary": "This method failed its comparison with measurements on such contacts. Against published electron barriers of 28 contacts on ZnO and β-Ga₂O₃, it was 0.57 eV off (root mean square), and 0.28 eV too low on average. The difference between two contacts was 0.75 eV off, which is worse than the 0.25 eV of predicting none, as it makes barriers vary with the metal far more than measured ones do. Compounds and interface energies are unchecked. That comparison came before the search was made to favour stoichiometric faces, and a rerun of most of its cases was still worse than predicting none. The calculated gaps of ZnO and β-Ga₂O₃ are only 2.50 and 4.19 eV, against a measured 3.35 (as quoted in Allen's thesis, University of Canterbury, 2008) and 4.88 (as quoted by Mock et al., Physical Review B 96, 245205, 2017), so hole barriers are probably too low. So these values are this method's, and aren't known to be a real contact's.", "properties": {}}, "known_limit": "Where our DFT code holds a lanthanide's 4f shell in the core, it uses pslibrary's PAW files with an added f projector. That projector was set by agreement with VASP, so a repeat in VASP isn't wholly independent.", "notes": ["the 4f electrons of Tb are held in the core, as for a trivalent atom", "every interface is clean and at 0 K; the search lets the outer 3 to 4 Å of each crystal mix, which for a reactive metal can take up most or all of the contact, as that may be only 11 Å thick", "the search is short and can miss the lowest arrangement, and the barriers have no image lowering or band bending", "the k-mesh is shifted to leave out the zone's centre, so states at a band's very edge aren't sampled; a negative barrier means that the Fermi level lies in the band, and its size is rough", "the learned potential was given Y in place of Tb", "in choosing the cells, any more or less O than a stoichiometric face has was priced at whichever end of the semiconductor's range of chemical potentials favours it least"], "caution": "Some of these results are doubtful; see the notes after them.", "electron_barrier_eV": -0.21, "hole_barrier_eV": 4.39, "hse06_band_gap_eV": 4.19, "interface_energy_J_per_m2": -5.77, "interface_energy_with_no_reservoir_J_per_m2": -3.73, "values_are": "means over the cells", "cells_without_a_result": 0, "barrier_standard_error_eV": 0.19, "barrier_standard_error_is": "from the 0.27 eV by which such a contact's cells usually scatter", "chemical_potentials_against_the_elements_eV": {"Ga": -2.61, "O": -1.74, "Tb": 0.0}, "cells": [{"contact_face": "(0001)", "contact_strains_percent": [4.0, -7.0], "area_angstrom2": 55.9, "formula": "Ga48O82Tb30", "electron_barrier_eV": -0.3, "hole_barrier_eV": 4.48, "interface_energy_J_per_m2": -6.26, "k_mesh": [4, 4, 1], "largest_force_eV_per_angstrom": 0.302, "relaxation_settled": false, "thickest_mixed_layer_angstrom": 2.4, "contact_atoms": 30, "contact_atoms_over_3.6_angstrom_from_the_semiconductors": 13, "structure_from_the_learned_potential": {"lattice_angstrom": [[-1.519, 6.128, 0.0], [-9.115, 0.0, 0.0], [3.272, -0.917, 40.515]], "species": ["Tb", "Tb", "Tb", "Tb", "Tb", "O", "O", "Tb", "Tb", "Tb", "Tb", "Tb", "O", "O", "O", "O", "O", "O", "Ga", "Ga", "O", "Ga", "O", "O", "Ga", "Ga", "Ga", "O", "O", "O", "O", "O", "O", "Ga", "Ga", "Ga", "O", "O", "O", "Ga", "Ga", "Ga", "O", "O", "O", "O", "O", "O", "Ga", "Ga", "Ga", "O", "O", "O", "Ga", "Ga", "Ga", "O", "O", "O", "O", "O", "O", "Ga", "Ga", "Ga", "O", "O", "O", "Ga", "Ga", "Ga", "O", "O", "O", "O", "O", "O", "Ga", "Ga", "Ga", "O", "O", "O", "Ga", "Ga", "Ga", "O", "O", "O", "O", "O", "O", "Ga", "Ga", "Ga", "O", "O", "O", "Ga", "Ga", "Ga", "O", "O", "O", "O", "O", "O", "Ga", "Ga", "Ga", "O", "O", "O", "Ga", "Ga", "Ga", "O", "O", "O", "O", "O", "O", "Ga", "Ga", "Ga", "O", "O", "O", "Ga", "Ga", "Ga", "O", "O", "O", "O", "O", "Tb", "Tb", "Tb", "Tb", "Tb", "O", "O", "O", "Tb", "Tb", "Tb", "Tb", "Tb", "Tb", "Tb", "Tb", "Tb", "Tb", "Tb", "Tb", "Tb", "Tb", "Tb"], "cartesian_positions_angstrom": [[-4.074, 3.086, -15.932], [-6.554, 5.603, -15.918], [-9.872, 4.12, -15.9], [-7.559, 1.616, -15.854], [-1.82, 0.609, -15.826], [-4.845, 5.148, -14.332], [-2.42, 2.491, -14.22], [-6.24, 3.507, -13.371], [-2.976, 4.666, -13.106], [-3.816, 1.052, -12.781], [-9.643, 2.176, -12.788], [-8.787, 5.595, -12.67], [-1.802, 0.486, -12.114], [-4.462, 3.238, -12.076], [-7.804, 3.726, -11.927], [-1.371, 4.019, -11.786], [-4.554, 0.174, -10.808], [-7.631, 0.17, -10.67], [-4.565, 3.272, -10.21], [-7.629, 3.326, -10.133], [-9.184, 2.258, -10.105], [-1.541, 3.39, -10.065], [-3.004, 2.29, -9.967], [-6.106, 2.352, -9.879], [-6.055, 0.427, -9.605], [-3.172, 0.455, -9.475], [-8.963, 0.506, -9.359], [-4.459, 4.708, -9.03], [-7.61, 4.686, -8.876], [-1.534, 4.738, -8.84], [-1.516, 0.633, -8.278], [-4.576, 0.595, -8.126], [-7.551, 0.633, -8.068], [-3.038, 4.834, -7.445], [-6.1, 4.852, -7.405], [-9.108, 4.856, -7.384], [-9.116, 2.914, -7.279], [-3.036, 2.912, -7.24], [-6.059, 2.958, -7.181], [-1.518, 1.939, -6.833], [-4.556, 1.962, -6.796], [-7.582, 1.999, -6.775], [-1.534, 5.19, -6.294], [-7.599, 5.18, -6.28], [-4.548, 5.189, -6.327], [-7.598, 1.487, -5.054], [-4.557, 1.469, -5.064], [-1.518, 1.482, -5.087], [-1.519, 4.751, -4.484], [-7.596, 4.751, -4.484], [-4.557, 4.751, -4.484], [-9.115, 3.757, -4.196], [-6.076, 3.757, -4.196], [-3.038, 3.757, -4.196], [-9.115, 1.848, -3.866], [-6.076, 1.848, -3.866], [-3.038, 1.848, -3.866], [-1.519, 6.085, -3.178], [-7.596, 6.085, -3.178], [-4.557, 6.085, -3.178], [-7.596, 2.013, -2.462], [-4.557, 2.013, -2.462], [-1.519, 2.013, -2.462], [-7.596, 0.123, -1.775], [-4.557, 0.123, -1.775], [-1.519, 0.123, -1.775], [-9.115, 4.341, -1.445], [-6.076, 4.341, -1.445], [-3.038, 4.341, -1.445], [-7.596, 3.348, -1.156], [-4.557, 3.348, -1.156], [-1.519, 3.348, -1.156], [-9.115, 0.476, -0.616], [-6.076, 0.476, -0.616], [-3.038, 0.476, -0.616], [-7.596, 2.88, 0.616], [-4.557, 2.88, 0.616], [-1.519, 2.88, 0.616], [-9.115, 0.008, 1.156], [-6.076, 0.008, 1.156], [-3.038, 0.008, 1.156], [-9.115, 5.143, 1.445], [-6.076, 5.143, 1.445], [-3.038, 5.143, 1.445], [-9.115, 3.233, 1.775], [-6.076, 3.233, 1.775], [-3.038, 3.233, 1.775], [-9.115, 1.343, 2.462], [-6.076, 1.343, 2.462], [-3.038, 1.343, 2.462], [-7.596, 3.399, 3.178], [-4.557, 3.399, 3.178], [-1.519, 3.399, 3.178], [-7.596, 1.509, 3.866], [-4.557, 1.509, 3.866], [-1.519, 1.509, 3.866], [-9.115, 5.727, 4.196], [-6.076, 5.727, 4.196], [-3.038, 5.727, 4.196], [-7.596, 4.734, 4.484], [-4.557, 4.734, 4.484], [-1.519, 4.734, 4.484], [-9.122, 1.876, 5.054], [-6.065, 1.872, 5.085], [-3.039, 1.891, 5.067], [-7.585, 4.224, 6.255], [-4.562, 4.285, 6.316], [-1.525, 4.271, 6.283], [-9.108, 1.396, 6.79], [-3.052, 1.411, 6.804], [-6.06, 1.428, 6.848], [-7.586, 0.441, 7.163], [-1.53, 0.444, 7.21], [-4.543, 0.424, 7.226], [-9.081, 4.656, 7.363], [-3.036, 4.655, 7.405], [-6.099, 4.61, 7.406], [-9.101, 2.749, 8.134], [-3.073, 2.726, 8.236], [-6.04, 2.741, 8.265], [-7.543, 4.83, 8.726], [-1.468, 4.799, 8.78], [-4.469, 4.776, 8.982], [-1.497, 2.924, 9.343], [-4.607, 2.92, 9.589], [-7.718, 2.891, 9.689], [-1.311, 1.086, 9.896], [-7.472, 0.891, 9.969], [-4.489, 1.041, 10.033], [-2.885, 0.122, 10.058], [-7.484, 6.027, 10.078], [-10.514, 6.043, 10.118], [-2.07, 3.335, 11.052], [-4.91, 3.174, 11.501], [-7.324, 5.512, 11.85], [-2.762, 0.068, 11.901], [-1.633, 5.959, 11.961], [-1.112, 1.849, 12.442], [-6.845, 3.458, 12.605], [-3.267, 4.41, 12.632], [-4.494, 1.093, 12.722], [-9.08, 5.719, 13.264], [-8.941, 3.475, 13.407], [-2.91, 2.415, 13.553], [-6.512, 1.497, 13.574], [-8.811, 3.524, 15.737], [-2.979, 2.399, 15.766], [-6.295, 1.284, 15.869], [-5.482, 4.928, 15.997], [-2.108, 6.009, 16.173], [-3.356, 4.449, 18.838], [-0.906, 2.056, 18.834], [-9.064, 5.695, 18.805], [-6.717, 3.249, 18.787], [-4.218, 0.841, 18.818], [-2.954, 2.479, 21.81], [-2.003, 6.148, 21.759], [-8.696, 3.698, 21.78], [-6.298, 1.214, 21.756], [-5.378, 4.903, 21.695]]}, "structure_relaxed_in_r2scan": {"lattice_angstrom": [[-1.519, 6.128, 0.0], [-9.115, 0.0, 0.0], [3.263, -1.242, 40.502]], "species": ["Tb", "Tb", "Tb", "Tb", "Tb", "O", "O", "Tb", "Tb", "Tb", "Tb", "Tb", "O", "O", "O", "O", "O", "O", "Ga", "Ga", "O", "Ga", "O", "O", "Ga", "Ga", "Ga", "O", "O", "O", "O", "O", "O", "Ga", "Ga", "Ga", "O", "O", "O", "Ga", "Ga", "Ga", "O", "O", "O", "O", "O", "O", "Ga", "Ga", "Ga", "O", "O", "O", "Ga", "Ga", "Ga", "O", "O", "O", "O", "O", "O", "Ga", "Ga", "Ga", "O", "O", "O", "Ga", "Ga", "Ga", "O", "O", "O", "O", "O", "O", "Ga", "Ga", "Ga", "O", "O", "O", "Ga", "Ga", "Ga", "O", "O", "O", "O", "O", "O", "Ga", "Ga", "Ga", "O", "O", "O", "Ga", "Ga", "Ga", "O", "O", "O", "O", "O", "O", "Ga", "Ga", "Ga", "O", "O", "O", "Ga", "Ga", "Ga", "O", "O", "O", "O", "O", "O", "Ga", "Ga", "Ga", "O", "O", "O", "Ga", "Ga", "Ga", "O", "O", "O", "O", "O", "Tb", "Tb", "Tb", "Tb", "Tb", "O", "O", "O", "Tb", "Tb", "Tb", "Tb", "Tb", "Tb", "Tb", "Tb", "Tb", "Tb", "Tb", "Tb", "Tb", "Tb", "Tb"], "cartesian_positions_angstrom": [[-3.899, 3.232, -16.247], [-6.277, 5.896, -15.91], [-9.502, 4.156, -16.008], [-7.5, 1.438, -15.931], [-1.718, 0.939, -15.569], [-4.557, 4.82, -14.772], [-1.857, 3.093, -14.561], [-6.119, 3.463, -13.622], [-2.856, 4.721, -13.302], [-3.771, 1.292, -12.369], [-9.414, 2.35, -12.958], [-8.472, 5.66, -12.474], [-1.824, 0.739, -13.126], [-4.433, 3.536, -12.073], [-7.635, 3.613, -11.989], [-1.245, 4.143, -11.863], [-5.055, 0.076, -11.151], [-7.699, 0.288, -10.605], [-4.563, 3.426, -10.196], [-7.591, 3.313, -10.169], [-9.2, 2.351, -10.038], [-1.534, 3.498, -10.164], [-3.022, 2.383, -10.168], [-6.039, 2.396, -9.871], [-6.038, 0.469, -9.572], [-2.651, 0.317, -9.693], [-9.015, 0.549, -9.333], [-4.566, 4.662, -8.817], [-7.622, 4.682, -8.886], [-1.547, 4.737, -8.814], [-1.454, 0.637, -8.092], [-4.585, 0.591, -8.206], [-7.572, 0.65, -8.036], [-3.034, 4.84, -7.379], [-6.068, 4.878, -7.453], [-9.087, 4.869, -7.412], [-9.108, 2.95, -7.17], [-3.047, 2.92, -7.194], [-6.052, 2.965, -7.122], [-1.518, 1.99, -6.789], [-4.563, 1.908, -6.86], [-7.573, 2.012, -6.766], [-1.509, 5.174, -6.264], [-7.58, 5.199, -6.274], [-4.548, 5.224, -6.274], [-7.597, 1.496, -5.022], [-4.555, 1.5, -5.06], [-1.515, 1.508, -5.035], [-1.519, 4.751, -4.484], [-7.596, 4.751, -4.484], [-4.557, 4.751, -4.484], [-9.115, 3.757, -4.196], [-6.076, 3.757, -4.196], [-3.038, 3.757, -4.196], [-9.115, 1.848, -3.866], [-6.076, 1.848, -3.866], [-3.038, 1.848, -3.866], [-1.519, 6.085, -3.178], [-7.596, 6.085, -3.178], [-4.557, 6.085, -3.178], [-7.596, 2.013, -2.462], [-4.557, 2.013, -2.462], [-1.519, 2.013, -2.462], [-7.596, 0.123, -1.775], [-4.557, 0.123, -1.775], [-1.519, 0.123, -1.775], [-9.115, 4.341, -1.445], [-6.076, 4.341, -1.445], [-3.038, 4.341, -1.445], [-7.596, 3.348, -1.156], [-4.557, 3.348, -1.156], [-1.519, 3.348, -1.156], [-9.115, 0.476, -0.616], [-6.076, 0.476, -0.616], [-3.038, 0.476, -0.616], [-7.596, 2.88, 0.616], [-4.557, 2.88, 0.616], [-1.519, 2.88, 0.616], [-9.115, 0.008, 1.156], [-6.076, 0.008, 1.156], [-3.038, 0.008, 1.156], [-9.115, 5.143, 1.445], [-6.076, 5.143, 1.445], [-3.038, 5.143, 1.445], [-9.115, 3.233, 1.775], [-6.076, 3.233, 1.775], [-3.038, 3.233, 1.775], [-9.115, 1.343, 2.462], [-6.076, 1.343, 2.462], [-3.038, 1.343, 2.462], [-7.596, 3.399, 3.178], [-4.557, 3.399, 3.178], [-1.519, 3.399, 3.178], [-7.596, 1.509, 3.866], [-4.557, 1.509, 3.866], [-1.519, 1.509, 3.866], [-9.115, 5.727, 4.196], [-6.076, 5.727, 4.196], [-3.038, 5.727, 4.196], [-7.596, 4.734, 4.484], [-4.557, 4.734, 4.484], [-1.519, 4.734, 4.484], [-9.122, 1.863, 5.022], [-6.067, 1.861, 5.059], [-3.039, 1.873, 5.038], [-7.582, 4.219, 6.241], [-4.57, 4.281, 6.296], [-1.527, 4.269, 6.264], [-9.115, 1.394, 6.782], [-3.055, 1.412, 6.801], [-6.067, 1.448, 6.86], [-7.587, 0.431, 7.082], [-1.533, 0.429, 7.156], [-4.554, 0.424, 7.171], [-9.082, 4.651, 7.369], [-3.043, 4.641, 7.402], [-6.104, 4.611, 7.427], [-9.122, 2.744, 8.095], [-3.075, 2.729, 8.195], [-6.058, 2.75, 8.27], [-7.566, 4.848, 8.717], [-1.477, 4.789, 8.767], [-4.496, 4.778, 8.944], [-1.513, 2.903, 9.335], [-4.611, 2.928, 9.621], [-7.769, 2.874, 9.699], [-1.354, 1.054, 9.89], [-7.535, 0.904, 9.856], [-4.527, 1.039, 10.008], [-2.939, 0.102, 10.072], [-7.549, 6.052, 10.084], [-10.541, 6.024, 10.12], [-2.266, 3.275, 10.977], [-5.034, 3.18, 11.486], [-7.5, 5.571, 11.85], [-2.855, 0.022, 11.9], [-1.638, 5.897, 11.941], [-1.171, 1.815, 12.391], [-6.924, 3.558, 12.701], [-3.301, 4.388, 12.657], [-4.613, 1.127, 12.714], [-9.229, 5.741, 13.502], [-9.073, 3.444, 13.362], [-2.942, 2.362, 13.53], [-6.653, 1.551, 13.584], [-9.049, 3.214, 15.649], [-3.097, 2.439, 15.717], [-6.326, 1.562, 15.833], [-5.792, 4.933, 16.136], [-2.309, 5.945, 16.262], [-3.348, 4.232, 18.853], [-0.9, 1.96, 18.938], [-8.955, 5.507, 18.589], [-6.732, 3.026, 18.976], [-4.175, 0.75, 18.876], [-2.968, 2.248, 21.865], [-1.897, 5.884, 21.523], [-8.602, 3.583, 21.663], [-6.291, 0.927, 21.716], [-5.226, 4.7, 21.56]]}}, {"contact_face": "(0001)", "contact_strains_percent": [-3.9, -4.1], "area_angstrom2": 74.5, "formula": "Ga65O106Tb35", "electron_barrier_eV": -0.12, "hole_barrier_eV": 4.31, "interface_energy_J_per_m2": -5.28, "rough_electron_barriers_at_the_semiconductors_upper_and_lower_faces_from_the_field_in_its_middle_eV": [-0.26, 0.01], "k_mesh": [4, 2, 1], "largest_force_eV_per_angstrom": 0.159, "relaxation_settled": true, "thickest_mixed_layer_angstrom": 4.5, "contact_atoms": 35, "contact_atoms_over_3.6_angstrom_from_the_semiconductors": 12, "structure_from_the_learned_potential": {"lattice_angstrom": [[6.077, 0.0, 0.0], [3.038, 12.256, 0.0], [-2.359, 2.36, 39.321]], "species": ["Tb", "Tb", "Tb", "Tb", "Tb", "Tb", "O", "Tb", "Tb", "Tb", "O", "O", "Tb", "Tb", "O", "O", "O", "Tb", "Tb", "Tb", "O", "O", "O", "Tb", "O", "O", "Ga", "Ga", "Ga", "Ga", "O", "O", "Ga", "Ga", "Ga", "Ga", "O", "O", "O", "O", "O", "O", "O", "O", "Ga", "Ga", "Ga", "Ga", "O", "O", "O", "O", "Ga", "Ga", "Ga", "Ga", "O", "O", "O", "O", "O", "O", "O", "O", "Ga", "Ga", "Ga", "Ga", "O", "O", "O", "O", "Ga", "Ga", "Ga", "Ga", "O", "O", "O", "O", "O", "O", "O", "O", "Ga", "Ga", "Ga", "Ga", "O", "O", "O", "O", "Ga", "Ga", "Ga", "Ga", "O", "O", "O", "O", "O", "O", "O", "O", "Ga", "Ga", "Ga", "Ga", "O", "O", "O", "O", "Ga", "Ga", "Ga", "Ga", "O", "O", "O", "O", "O", "O", "O", "O", "Ga", "Ga", "Ga", "Ga", "O", "O", "O", "O", "Ga", "Ga", "Ga", "Ga", "O", "O", "O", "O", "O", "O", "O", "O", "Ga", "Ga", "Ga", "Ga", "O", "O", "O", "O", "Ga", "Ga", "Ga", "Ga", "O", "O", "O", "O", "O", "O", "O", "O", "Ga", "Ga", "Ga", "Ga", "O", "O", "Ga", "Ga", "Ga", "O", "O", "Ga", "O", "O", "O", "O", "O", "Tb", "Tb", "Tb", "Tb", "Tb", "O", "Tb", "O", "Ga", "O", "O", "Tb", "Tb", "Tb", "Tb", "Tb", "Tb", "Tb", "Tb", "Tb", "Tb", "Tb", "Tb", "Tb", "Tb"], "cartesian_positions_angstrom": [[3.834, 1.554, -17.84], [4.418, 5.609, -18.013], [0.846, 3.286, -17.515], [7.168, 10.103, -17.014], [4.053, 11.992, -17.061], [4.158, 8.567, -15.98], [5.813, 4.856, -16.41], [7.284, 6.318, -15.597], [4.371, 0.589, -14.694], [4.148, 4.53, -14.808], [1.935, 4.506, -14.234], [4.944, 2.707, -14.069], [1.211, 2.371, -13.86], [7.358, 9.196, -13.489], [2.195, 7.227, -13.548], [2.835, 0.954, -13.129], [5.947, 0.567, -13.091], [4.441, 11.302, -12.932], [4.058, 7.537, -12.308], [7.12, 5.466, -12.338], [2.998, 9.689, -12.057], [5.879, 9.829, -11.982], [6.662, 3.307, -11.894], [4.655, 1.915, -11.844], [5.506, 6.22, -10.94], [2.729, 6.178, -10.892], [3.977, 4.541, -10.809], [5.961, 9.467, -10.181], [2.85, 9.534, -10.196], [1.612, 2.878, -10.206], [4.387, 8.438, -10.069], [7.466, 8.402, -10.028], [3.092, 0.447, -9.588], [6.032, 0.579, -9.444], [7.638, 6.605, -9.349], [4.601, 6.696, -9.258], [2.98, 10.84, -8.934], [6.035, 10.758, -8.884], [4.408, 4.809, -8.905], [1.413, 4.773, -8.852], [1.511, 0.552, -8.141], [6.095, 6.842, -8.117], [3.033, 6.847, -8.118], [4.543, 0.576, -8.058], [3.004, 4.786, -7.472], [6.086, 4.779, -7.461], [4.564, 10.979, -7.433], [7.591, 10.995, -7.401], [6.064, 2.862, -7.321], [3.013, 2.875, -7.301], [4.555, 9.066, -7.241], [7.599, 9.09, -7.204], [1.506, 1.923, -6.835], [4.534, 1.973, -6.802], [6.082, 8.163, -6.762], [3.034, 8.156, -6.759], [6.068, 11.295, -6.283], [4.558, 5.11, -6.329], [3.051, 11.286, -6.292], [1.518, 5.154, -6.293], [3.039, 7.608, -5.049], [1.514, 1.497, -5.074], [6.074, 7.612, -5.052], [4.554, 1.498, -5.06], [6.076, 10.878, -4.484], [4.557, 4.751, -4.484], [3.038, 10.878, -4.484], [1.519, 4.751, -4.484], [3.038, 3.757, -4.196], [4.557, 9.885, -4.196], [6.076, 3.757, -4.196], [7.596, 9.885, -4.196], [3.038, 1.848, -3.866], [4.557, 7.976, -3.866], [6.076, 1.848, -3.866], [7.596, 7.976, -3.866], [6.076, 12.213, -3.178], [4.557, 6.085, -3.178], [3.038, 12.213, -3.178], [1.519, 6.085, -3.178], [3.038, 8.141, -2.462], [1.519, 2.013, -2.462], [6.076, 8.141, -2.462], [4.557, 2.013, -2.462], [3.038, 6.251, -1.775], [1.519, 0.123, -1.775], [6.076, 6.251, -1.775], [4.557, 0.123, -1.775], [3.038, 4.341, -1.445], [4.557, 10.469, -1.445], [6.076, 4.341, -1.445], [7.596, 10.469, -1.445], [3.038, 9.476, -1.156], [1.519, 3.348, -1.156], [6.076, 9.476, -1.156], [4.557, 3.348, -1.156], [3.038, 0.476, -0.616], [4.557, 6.604, -0.616], [6.076, 0.476, -0.616], [7.596, 6.604, -0.616], [3.038, 9.008, 0.616], [1.519, 2.88, 0.616], [6.076, 9.008, 0.616], [4.557, 2.88, 0.616], [3.038, 0.008, 1.156], [4.557, 6.136, 1.156], [6.076, 0.008, 1.156], [7.596, 6.136, 1.156], [3.038, 5.143, 1.445], [4.557, 11.271, 1.445], [6.076, 5.143, 1.445], [7.596, 11.271, 1.445], [3.038, 3.233, 1.775], [4.557, 9.361, 1.775], [6.076, 3.233, 1.775], [7.596, 9.361, 1.775], [3.038, 1.343, 2.462], [4.557, 7.471, 2.462], [6.076, 1.343, 2.462], [7.596, 7.471, 2.462], [3.038, 9.527, 3.178], [1.519, 3.399, 3.178], [6.076, 9.527, 3.178], [4.557, 3.399, 3.178], [3.038, 7.636, 3.866], [1.519, 1.509, 3.866], [6.076, 7.636, 3.866], [4.557, 1.509, 3.866], [3.038, 5.727, 4.196], [4.557, 11.855, 4.196], [6.076, 5.727, 4.196], [7.596, 11.855, 4.196], [3.038, 10.861, 4.484], [1.519, 4.734, 4.484], [6.076, 10.861, 4.484], [4.557, 4.734, 4.484], [3.038, 1.911, 5.03], [4.559, 7.946, 5.09], [6.073, 1.914, 5.033], [7.596, 7.966, 5.08], [3.027, 10.36, 6.249], [1.53, 4.343, 6.308], [6.089, 10.372, 6.254], [4.546, 4.364, 6.331], [3.018, 1.387, 6.755], [6.064, 1.381, 6.758], [7.602, 7.541, 6.844], [4.566, 7.519, 6.865], [1.505, 0.401, 7.071], [4.542, 0.43, 7.119], [6.092, 6.576, 7.326], [3.033, 6.596, 7.349], [4.552, 10.751, 7.343], [7.602, 10.771, 7.363], [6.08, 4.653, 7.426], [3.028, 4.675, 7.489], [6.038, 2.713, 8.097], [2.985, 2.694, 8.109], [4.586, 8.921, 8.125], [7.609, 8.88, 8.198], [6.085, 11.012, 8.738], [3.009, 11.001, 8.733], [1.428, 4.714, 8.909], [4.421, 4.704, 9.02], [4.518, 2.851, 9.382], [1.47, 2.787, 9.44], [6.123, 9.204, 9.51], [3.101, 9.153, 9.576], [1.479, 0.914, 9.818], [4.54, 0.981, 9.924], [6.034, 12.238, 10.084], [3.03, 12.187, 10.119], [7.281, 6.038, 10.171], [5.63, 6.825, 10.304], [2.839, 6.853, 10.599], [4.292, 5.481, 10.806], [6.038, 2.918, 10.802], [2.965, 2.928, 10.81], [6.202, 12.075, 11.956], [9.006, 12.052, 11.992], [7.145, 5.402, 11.928], [4.866, 8.223, 11.871], [4.556, 1.77, 12.173], [1.485, 3.459, 12.394], [7.529, 10.468, 12.875], [2.132, 6.953, 12.887], [6.593, 8.427, 13.146], [4.608, 12.28, 13.453], [3.241, 9.05, 13.239], [4.353, 4.772, 13.419], [5.662, 10.567, 14.531], [1.504, 6.448, 14.922], [6.422, 8.205, 15.417], [3.65, 9.807, 15.296], [3.348, 2.731, 15.582], [6.49, 4.698, 15.695], [6.572, 11.428, 16.474], [0.236, 1.03, 16.453], [3.45, 6.281, 15.955], [2.495, 1.504, 19.092], [8.495, 11.954, 19.803], [5.489, 10.09, 19.919], [2.516, 5.179, 18.822], [5.44, 3.318, 18.887], [2.452, 8.852, 18.195], [5.593, 6.888, 18.714]]}, "structure_relaxed_in_r2scan": {"lattice_angstrom": [[6.077, 0.0, 0.0], [3.038, 12.256, 0.0], [-2.498, 2.353, 39.274]], "species": ["Tb", "Tb", "Tb", "Tb", "Tb", "Tb", "O", "Tb", "Tb", "Tb", "O", "O", "Tb", "Tb", "O", "O", "O", "Tb", "Tb", "Tb", "O", "O", "O", "Tb", "O", "O", "Ga", "Ga", "Ga", "Ga", "O", "O", "Ga", "Ga", "Ga", "Ga", "O", "O", "O", "O", "O", "O", "O", "O", "Ga", "Ga", "Ga", "Ga", "O", "O", "O", "O", "Ga", "Ga", "Ga", "Ga", "O", "O", "O", "O", "O", "O", "O", "O", "Ga", "Ga", "Ga", "Ga", "O", "O", "O", "O", "Ga", "Ga", "Ga", "Ga", "O", "O", "O", "O", "O", "O", "O", "O", "Ga", "Ga", "Ga", "Ga", "O", "O", "O", "O", "Ga", "Ga", "Ga", "Ga", "O", "O", "O", "O", "O", "O", "O", "O", "Ga", "Ga", "Ga", "Ga", "O", "O", "O", "O", "Ga", "Ga", "Ga", "Ga", "O", "O", "O", "O", "O", "O", "O", "O", "Ga", "Ga", "Ga", "Ga", "O", "O", "O", "O", "Ga", "Ga", "Ga", "Ga", "O", "O", "O", "O", "O", "O", "O", "O", "Ga", "Ga", "Ga", "Ga", "O", "O", "O", "O", "Ga", "Ga", "Ga", "Ga", "O", "O", "O", "O", "O", "O", "O", "O", "Ga", "Ga", "Ga", "Ga", "O", "O", "Ga", "Ga", "Ga", "O", "O", "Ga", "O", "O", "O", "O", "O", "Tb", "Tb", "Tb", "Tb", "Tb", "O", "Tb", "O", "Ga", "O", "O", "Tb", "Tb", "Tb", "Tb", "Tb", "Tb", "Tb", "Tb", "Tb", "Tb", "Tb", "Tb", "Tb", "Tb"], "cartesian_positions_angstrom": [[4.038, 1.418, -17.96], [4.837, 5.75, -18.085], [1.015, 3.12, -17.481], [7.227, 10.045, -17.014], [4.135, 11.921, -17.264], [4.305, 8.598, -16.165], [6.056, 4.824, -16.432], [7.53, 6.232, -15.499], [4.562, 0.52, -14.83], [4.331, 4.315, -14.99], [2.151, 4.428, -14.265], [5.08, 2.621, -14.048], [1.397, 2.255, -13.998], [7.59, 9.058, -13.454], [2.44, 7.088, -13.416], [3.005, 0.823, -13.236], [6.161, 0.434, -13.263], [4.668, 11.224, -13.004], [4.356, 7.498, -12.237], [7.48, 5.275, -12.222], [3.204, 9.614, -12.06], [5.99, 9.608, -12.006], [6.868, 3.122, -12.056], [4.888, 1.779, -11.956], [6.05, 6.382, -10.79], [3.098, 6.173, -10.748], [3.871, 4.089, -10.552], [6.11, 9.433, -10.162], [3.037, 9.583, -10.181], [1.455, 2.85, -10.188], [4.53, 8.438, -10.005], [7.657, 8.481, -9.934], [3.17, 0.441, -9.57], [6.17, 0.56, -9.54], [7.581, 6.617, -9.426], [4.582, 6.608, -9.347], [3.066, 10.768, -8.783], [6.096, 10.766, -8.877], [4.462, 4.761, -8.809], [1.448, 4.806, -8.772], [1.564, 0.551, -8.094], [6.048, 6.832, -8.088], [3.032, 6.828, -8.097], [4.586, 0.6, -8.094], [2.985, 4.849, -7.444], [6.071, 4.819, -7.456], [4.569, 10.981, -7.418], [7.626, 10.993, -7.417], [6.074, 2.908, -7.164], [3.018, 2.916, -7.195], [4.563, 9.083, -7.102], [7.593, 9.094, -7.08], [1.515, 1.925, -6.826], [4.543, 1.964, -6.818], [6.079, 8.122, -6.755], [3.036, 8.124, -6.775], [6.093, 11.315, -6.265], [4.548, 5.172, -6.274], [3.052, 11.34, -6.247], [1.501, 5.213, -6.243], [3.04, 7.626, -5.016], [1.52, 1.504, -5.034], [6.075, 7.62, -5.007], [4.553, 1.512, -5.034], [6.076, 10.878, -4.484], [4.557, 4.751, -4.484], [3.038, 10.878, -4.484], [1.519, 4.751, -4.484], [3.038, 3.757, -4.196], [4.557, 9.885, -4.196], [6.076, 3.757, -4.196], [7.596, 9.885, -4.196], [3.038, 1.848, -3.866], [4.557, 7.976, -3.866], [6.076, 1.848, -3.866], [7.596, 7.976, -3.866], [6.076, 12.213, -3.178], [4.557, 6.085, -3.178], [3.038, 12.213, -3.178], [1.519, 6.085, -3.178], [3.038, 8.141, -2.462], [1.519, 2.013, -2.462], [6.076, 8.141, -2.462], [4.557, 2.013, -2.462], [3.038, 6.251, -1.775], [1.519, 0.123, -1.775], [6.076, 6.251, -1.775], [4.557, 0.123, -1.775], [3.038, 4.341, -1.445], [4.557, 10.469, -1.445], [6.076, 4.341, -1.445], [7.596, 10.469, -1.445], [3.038, 9.476, -1.156], [1.519, 3.348, -1.156], [6.076, 9.476, -1.156], [4.557, 3.348, -1.156], [3.038, 0.476, -0.616], [4.557, 6.604, -0.616], [6.076, 0.476, -0.616], [7.596, 6.604, -0.616], [3.038, 9.008, 0.616], [1.519, 2.88, 0.616], [6.076, 9.008, 0.616], [4.557, 2.88, 0.616], [3.038, 0.008, 1.156], [4.557, 6.136, 1.156], [6.076, 0.008, 1.156], [7.596, 6.136, 1.156], [3.038, 5.143, 1.445], [4.557, 11.271, 1.445], [6.076, 5.143, 1.445], [7.596, 11.271, 1.445], [3.038, 3.233, 1.775], [4.557, 9.361, 1.775], [6.076, 3.233, 1.775], [7.596, 9.361, 1.775], [3.038, 1.343, 2.462], [4.557, 7.471, 2.462], [6.076, 1.343, 2.462], [7.596, 7.471, 2.462], [3.038, 9.527, 3.178], [1.519, 3.399, 3.178], [6.076, 9.527, 3.178], [4.557, 3.399, 3.178], [3.038, 7.636, 3.866], [1.519, 1.509, 3.866], [6.076, 7.636, 3.866], [4.557, 1.509, 3.866], [3.038, 5.727, 4.196], [4.557, 11.855, 4.196], [6.076, 5.727, 4.196], [7.596, 11.855, 4.196], [3.038, 10.861, 4.484], [1.519, 4.734, 4.484], [6.076, 10.861, 4.484], [4.557, 4.734, 4.484], [3.039, 1.89, 5.006], [4.559, 7.943, 5.053], [6.074, 1.892, 5.008], [7.597, 7.96, 5.041], [3.033, 10.35, 6.229], [1.524, 4.31, 6.277], [6.085, 10.364, 6.235], [4.556, 4.32, 6.286], [3.03, 1.393, 6.763], [6.073, 1.393, 6.766], [7.604, 7.55, 6.83], [4.566, 7.529, 6.856], [1.513, 0.401, 7.0], [4.553, 0.42, 7.048], [6.094, 6.552, 7.202], [3.036, 6.56, 7.214], [4.548, 10.749, 7.377], [7.614, 10.754, 7.385], [6.076, 4.637, 7.436], [3.038, 4.646, 7.456], [6.075, 2.713, 8.094], [3.028, 2.712, 8.089], [4.576, 8.894, 8.124], [7.6, 8.865, 8.165], [6.105, 11.014, 8.689], [3.036, 11.019, 8.701], [1.482, 4.731, 8.855], [4.513, 4.733, 8.916], [4.563, 2.888, 9.435], [1.526, 2.791, 9.462], [6.094, 9.14, 9.474], [3.085, 9.056, 9.704], [1.576, 0.909, 9.769], [4.614, 0.991, 9.905], [6.126, 12.208, 10.07], [3.113, 12.192, 10.103], [7.388, 6.099, 10.101], [5.787, 6.985, 10.138], [2.904, 7.042, 10.276], [4.378, 5.706, 10.629], [6.125, 2.97, 10.782], [3.031, 2.952, 10.764], [6.345, 11.928, 11.882], [9.174, 12.155, 11.962], [7.34, 5.543, 11.861], [5.201, 8.282, 12.036], [4.644, 1.758, 12.201], [1.58, 3.542, 12.451], [7.846, 10.549, 13.016], [2.5, 6.971, 12.879], [6.974, 8.491, 13.13], [4.83, 12.272, 13.467], [3.603, 9.176, 13.283], [4.468, 4.749, 13.409], [5.992, 10.596, 14.549], [1.671, 6.439, 14.815], [6.721, 8.251, 15.409], [3.99, 9.791, 15.452], [3.536, 2.798, 15.466], [6.62, 4.788, 15.745], [6.839, 11.566, 16.399], [0.416, 1.206, 16.193], [3.587, 6.286, 15.975], [2.495, 1.415, 18.971], [8.626, 11.989, 19.644], [5.575, 10.143, 19.857], [2.375, 5.282, 18.795], [5.365, 3.313, 18.778], [2.406, 8.911, 18.117], [5.55, 6.967, 18.718]]}}], "notes_on_the_results": {"notes": ["in cells 1 and 2 one or more of the contact's atoms have at least four O neighbours, as in their oxide, which the mixed layer's thickness can miss; the barrier is that of this reacted interface", "in cells 1 and 2 the two interfaces together hold much more O than the semiconductor's formula gives, as the search could add and remove atoms; a real contact with less O to draw on could have another barrier", "the relaxation of cell 1 stopped before it had settled, so those values aren't a fully relaxed interface's", "at electron barriers under 0.31 eV the Fermi level is inside r²SCAN's own conduction band, whose electrons may hold the barrier up", "in all of its cells the two crystals have mixed, so the interface isn't abrupt: the barrier there is that of the mixed layer found, and not of the contact's own crystal and face, and the interface energy includes the heat of that reaction, as far as this thin cell and short search let it go", "the search could add or remove atoms at the chemical potentials given, as if from a reservoir, and the interface energy includes what that gained; had the two crystals been their only source, with pure elements left over, the same cells would give −3.73 J/m², or less if those elements reacted in turn", "the valence edge is the highest level on the k-mesh, without spin–orbit coupling, so the gap and the hole barrier may be a little over this method's converged values"]}, "run_times": ["structure search with the learned potential PET-MAD, 2 runs (160 to 206 atoms): 790 to 1,244 s each on 16 vCPUs (AMD EPYC).", "r²SCAN relaxation in our DFT code, 2 runs (160 to 206 atoms): 781 to 1,039 s each on 16 vCPUs (AMD EPYC).", "r²SCAN single point in our DFT code (160 atoms): 822 s on 16 vCPUs (AMD EPYC).", "r²SCAN single point in our DFT code (206 atoms): 198 s on 16 vCPUs (Intel Xeon)."]}